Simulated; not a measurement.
{"formula": "LiZnN", "space_group": "F-43m", "property": "the band gap as a Kohn–Sham gap plus an explicit derivative discontinuity", "method": {"name": "the GLLB-SC potential, starting from the crystal as relaxed in r²SCAN", "program": "GPAW 26.7.0", "run_in": "GLLB-SC", "in_general": "Kuisma and colleagues' potential (2010) models exact exchange, and jumps when an electron is added. It runs self-consistently on the ground state's structure, in any antiferromagnetic order, without spin–orbit coupling. Against measured gaps (Tran and Blaha's list, 2017), at measured cells, ours err by 0.35 eV without bias for 29 common s–p semiconductors. They average 0.8 eV too high for 19 wide-gap insulators, and 0.9 too low for four copper(I) compounds. GPAW gives the levels and the discontinuity, and our own scripts find the band edges. Any check in JDFTx uses pseudopotentials from an atomic solver of our own, since it can't read GPAW's files."}, "structure": {"cell": {"a": 4.863}, "sites": [["Li", "4a", 0, 0, 0], ["Zn", "4b", 0.5, 0.5, 0.5], ["N", "4c", 0.25, 0.25, 0.25]], "relaxed_in": "r²SCAN", "starting_structure": "a measured one from the Crystallography Open Database"}, "values": {"band_gap_in_GLLB-SC_in_eV": 1.47, "excess_of_the_least_direct_gap_over_the_band_gap_in_GLLB-SC_in_eV": 0}, "notes_on_the_results": {"notes": ["Band gap in GLLB-SC, by GPAW, on the structure that r²SCAN gave: 1.47 eV, direct, at Γ.", "The Kohn–Sham levels lie 1.01 eV apart, and the derivative discontinuity raises the empty ones by 0.45 eV.", "Band gap in r²SCAN itself, by our DFT code in the ground state: 1.05 eV, direct, at Γ."]}, "run_times": {"this_calculation": ["GPAW, GLLB-SC ground state and band-edge search (3 atoms, 7×7×7 k-mesh): 18 s on 16 vCPUs (AMD EPYC)."]}}